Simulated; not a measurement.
{"formula": "CsTa3O6(SeO3)2", "space_group": "P-3m1", "property": "electric field gradients and quadrupole couplings", "method": {"name": "r²SCAN", "program": "dft", "known_error": "In our tests on 74 crystals, 83 quadrupole couplings of various elements lay typically 10% from the measured ones, and within 25% four times in five, though small ones can be far off."}, "notes": ["The gradients are for atoms at rest. Vzz is the tensor's principal value of largest size. A coupling is the size of eQVzz/h, for the isotope's tabulated quadrupole moment Q (Stone, IAEA, INDC(NDS)-0833, 2021). A site's number counts its element's sites in the structure's order.", "Spin–orbit coupling is left out, which can move the gradients at and beside Ta. In our tests it moved some heavy elements' by next to nothing, and Bi's in Bi₂Se₃ by over half.", "The remaining notes are on the crystal's structure and ground state.", "In a wide-gap oxide of Ti, V, Nb, Ta, Mo or W, the gap in r²SCAN is typically 0 to 15% below the measured edge of absorption, by our tests."], "structure": {"cell": {"a": 5.549, "c": 10.662}, "sites": [["Cs", "1a", 0, 0, 0], ["Ta", "1b", 0, 0, 0.5], ["Ta", "2d", "1/3", "2/3", 0.3016], ["Se", "2d", "1/3", "2/3", 0.7501], ["O", "6i", 0.1658, 0.8342, 0.3918], ["O", "6i", 0.4925, 0.5075, 0.8233]], "relaxed_in": "r²SCAN", "starting_structure": "a measured one from the Crystallography Open Database"}, "values": {"sites": {"Cs": {"Vzz_1e21_V_per_m2": 3.29, "asymmetry": 0.0, "isotope": "133Cs", "quadrupole_coupling_size_MHz": 0.273, "highest_NQR_line_MHz": 0.058}, "Ta1": {"Vzz_1e21_V_per_m2": -4.32, "asymmetry": 0.0, "isotope": "181Ta", "quadrupole_coupling_size_MHz": 331, "highest_NQR_line_MHz": 71.0}, "Ta2": {"Vzz_1e21_V_per_m2": 14.0, "asymmetry": 0.0, "isotope": "181Ta", "quadrupole_coupling_size_MHz": 1074, "highest_NQR_line_MHz": 230}, "Se": {"Vzz_1e21_V_per_m2": -33.9, "asymmetry": 0.0}, "O1": {"Vzz_1e21_V_per_m2": 1.68, "asymmetry": 0.31, "Vzz_axis": "towards a neighbouring Ta", "isotope": "17O", "quadrupole_coupling_size_MHz": 1.04, "highest_NQR_line_MHz": 0.307}, "O2": {"Vzz_1e21_V_per_m2": 14.0, "asymmetry": 0.14, "Vzz_axis": "towards a neighbouring Se", "isotope": "17O", "quadrupole_coupling_size_MHz": 8.68, "highest_NQR_line_MHz": 2.59}}}, "ground_state": {"method": "r²SCAN", "program": "dft", "energy_above_hull_meV_per_atom": 0, "magnetic_order": "none"}, "notes_on_the_results": {"notes": ["By Löwdin's projections, O1's p orbital along the axis of Vzz holds 1.60 electrons, and the two across it 1.67 each on average; O2's p orbital along the axis of Vzz holds 1.40 electrons, and the two across it 1.77 each on average. These counts move charge from anions to cations, so they compare only between sites with like neighbours, and to about 0.03 electron. In our tests such counts followed large changes of a gradient, but not always those of about 10%."]}, "run_times": {"this_property": ["r²SCAN single point with electric field gradients (18 atoms, 196 k-points): 14 s on 4 vCPUs (AMD EPYC).", "r²SCAN single point (18 atoms, 196 k-points): 21 s on 4 vCPUs (AMD EPYC).", "Together these used 2.3 vCPU-minutes."]}}